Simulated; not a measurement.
{"formula": "CrVO4", "space_group": "Cmcm", "property": "surface energy and band edges", "of": {"face": "(0 1 0)", "termination": "half a plane of Cr, with 2 O at 0.18 Å beneath it as cut"}, "method": {"name": "r²SCAN+U (U = 1 eV on Cr and 1 eV on V) on a slab, with HSE06 for the band edges that are marked so", "program": "dft", "known_error": "Magnets with a gap are untested, and on ten faces of other crystals ionisation energies were on average 0.8 eV too low in r²SCAN and 0.4 eV off in HSE06, and up to 1.7 and 1.1 too low. No slab in those tests had a U."}, "notes": ["The slab was started in the crystal's magnetic order, and no other was tried at the face.", "The band edges are the crystal's own, and leave out the face's states in the gap.", "The moments are sizes, for each element's outermost atoms, however deep those lie. Each is within a sphere whose radius is about 0.4 of its atom's shortest bond, so a change in that bond at the face changes the value by that alone.", "The cut leaves half of one plane on each side, and a face that ends in a whole plane can have very different values.", "The cut breaks 17.9 Cr–O (1.96 to 2.00 Å) bonds per nm², for the two new faces together.", "With a U, the d or f electrons at a face may have several states, and no other was sought.", "The slab is bare and stoichiometric. A learned potential (PET-OMat) chose its cut and starting positions, from which r²SCAN+U relaxed it, with its middle held. A reconstruction may have been missed.", "The remaining notes are on the crystal's structure and ground state.", "In our tests on oxides, the gap in r²SCAN with a U missed measured ones by 0.5 eV on average, and was about as often too wide as too narrow.", "r²SCAN+U can choose the wrong magnetic order, or give one to a crystal that really has none."], "caution": "Some of these results are doubtful; see the notes after them.", "structure": {"cell": {"a": 5.57, "b": 8.249, "c": 6.014}, "sites": [["Cr", "4a", 0, 0, 0], ["V", "4c", 0, 0.3561, 0.25], ["O", "8f", 0, 0.2362, 0.0297], ["O", "8g", 0.2349, 0.9787, 0.25]], "relaxed_in": "r²SCAN+U (U = 1 eV on Cr and 1 eV on V)", "starting_structure": "a measured one from the Crystallography Open Database", "slab": {"atoms": 60, "thickness_A": 20.6, "surface_cell": {"a": 5.57, "b": 6.01, "gamma": 90.0}}}, "values": {"surface_energy_J_per_m2": 1.13, "ionisation_energy_eV": 7.96, "electron_affinity_eV": 5.52, "ionisation_energy_hse06_eV": 8.99, "electron_affinity_hse06_eV": 5.22, "gap_at_face_eV": 1.52, "filled_surface_states_above_valence_top_eV": 0.59, "empty_surface_states_below_conduction_bottom_eV": 0.32, "tensile_surface_stress_averaged_over_directions_N_per_m": -0.6, "outer_atoms_move_out_from_slab_middle_A": {"Cr": -1.31}, "moment_within_spheres_of_topmost_atoms_μB": {"Cr": 2.23}, "their_moment_within_spheres_in_the_crystal_μB": {"Cr": 2.38}}, "ground_state": {"method": "r²SCAN+U", "program": "dft", "energy_above_hull_meV_per_atom": 0, "magnetic_order": "antiferromagnetic"}, "notes_on_the_results": {"notes": ["Relaxing moves Cr atoms by up to 1.8 Å, so the values are of a face that has rearranged, and may no longer end as it was cut.", "The surface stress isn't converged with thickness: a thinner slab gives -0.4 N/m."]}, "run_times": {"this_property": ["The learned potential PET-OMat, first guess at the structure, which DFT may not use (12 atoms): 12 s on 4 vCPUs (Intel Xeon).", "The learned potential PET-OMat, screening and relaxations of candidate slabs, 3 runs (at most 96 atoms): from 2.6 min (1 face) to 7.5 min (13 faces) on 16 vCPUs, summing to 13 min.", "r²SCAN+U relaxation in a fixed cell, 8 runs (spin-polarised, cell with vacuum): from 44 s (48 atoms, 8 k-points, 6 steps) to 1.9 min (84 atoms, 10 k-points, 6 steps) on 16 vCPUs (AMD EPYC), summing to 11 min.", "r²SCAN+U single point, 14 runs (spin-polarised): from 13 s (24 atoms, 60 k-points) to 2.7 min (84 atoms, 18 k-points, cell with vacuum) on 16 vCPUs (AMD EPYC), summing to 12 min.", "r²SCAN+U single point, 2 runs (12 atoms, spin-polarised): 18 s (96 k-points) and 22 s (100 k-points) on 4 vCPUs (AMD EPYC).", "r²SCAN+U single point with band energies, 4 runs (spin-polarised, cell with vacuum): from 2.0 min (72 atoms, 15 k-points, bands at 22 k-points) to 3.2 min (60 atoms, 16 k-points, bands at 29 k-points) on 16 vCPUs (AMD EPYC), summing to 11 min.", "r²SCAN+U single point with band energies (12 atoms, 64 k-points, bands at 1 k-point, spin-polarised): 12 s on 4 vCPUs (AMD EPYC).", "HSE06 single point with band energies (12 atoms, 64 k-points, bands at 3 k-points, spin-polarised): 34 s on 16 vCPUs (AMD EPYC).", "HSE06 single point, 3 runs (6 k-points, spin-polarised, cell with vacuum): from 13 min (36 atoms) to 88 min (60 atoms) on 16 vCPUs (AMD EPYC), summing to 2.2 h.", "HSE06 single point, unfinished (60 atoms, 8 k-points, spin-polarised, cell with vacuum): 5.0 h on 16 vCPUs (AMD EPYC).", "Together these used 128 vCPU-hours.", "These runs were for 4 cuts of its faces together."]}}